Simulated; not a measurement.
{"formula": "Sr3Y3MgSe8", "space_group": "R-3m", "property": "plasma frequency and Fermi velocity", "method": {"name": "r²SCAN+rVV10", "program": "The DFT code and BoltzTraP2 26.3.1", "known_error": "In our tests on 28 metals, its plasma frequencies missed the measured ones by 13% in the median and were mostly too high, most of all in the magnets Fe and FeSn, at 1.7 and 2.6 times the measured."}, "notes": ["BoltzTraP2 interpolated the bands from 146 irreducible k-points. The sums over the Fermi surface are at 300 K, without spin–orbit coupling. The plasma frequency is Drude's, unscreened. All electrons are taken to have one mean free path λ, which isn't calculated. Correlations that make electrons heavier are left out."], "values": {"plasma_frequency_eV": 2.38, "rms_fermi_velocity_1e5_m_per_s": 5.24, "resistivity_times_mean_free_path_1e-16_ohm_m2": 45.6, "lowest_plasma_frequency_eV": 2.32, "highest_plasma_frequency_eV": 2.41, "resistivity_times_mean_free_path_along_best_axis_1e-16_ohm_m2": 44.9, "resistivity_times_mean_free_path_along_worst_axis_1e-16_ohm_m2": 47.0}, "structure": {"cell": {"a": 8.249, "c": 21.142}, "sites": [["Sr", "9d", 0.5, 0, 0.5], ["Y", "9e", 0.5, 0, 0], ["Mg", "3a", 0, 0, 0], ["Se", "6c", 0, 0, 0.2563], ["Se", "18h", 0.1638, 0.8362, 0.074]], "relaxed_in": "r²SCAN+rVV10", "starting_structure": "a calculated one from the Alexandria database"}, "ground_state": {"method": "r²SCAN+rVV10", "program": "dft", "energy_above_hull_meV_per_atom": 48, "magnetic_order": "none"}, "notes_on_the_results": {"notes": ["The plasma frequency is 2.41 eV in the ab plane and 2.32 along c, with a root mean square of 2.38. On their own k-mesh, these sums have 0.22 states per eV and atom at the Fermi level.", "The resistivity times λ is 44.9 × 10⁻¹⁶ Ω m² in the ab plane and 47.0 along c, with a harmonic mean of 45.6.", "The remaining notes are on the crystal's structure and ground state.", "The ground state's Fermi level lies about 0.5 eV above a gap of about 1.7 eV, with 1 electron between them for every 15 atoms."]}, "run_times": {"this_property": ["r²SCAN+rVV10 single point with band energies, 5 runs (15 atoms, 5×5×5 k-mesh): from 13 s (bands at 65 k-points) to 61 s (bands at 320 k-points) on 16 vCPUs (Intel Xeon), summing to 2.6 min.", "BoltzTraP2, band interpolation and Boltzmann transport, 3 runs (15 atoms, 3 bands): from 2 s (32 irreducible k-points) to 2 s (146 irreducible k-points) on 4 vCPUs (AMD EPYC), summing to 6 s.", "Together these used 42 vCPU-minutes."]}}